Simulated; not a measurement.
{"formula": "PtRh2Te6", "space_group": "P-31m", "property": "Bader charges", "method": {"name": "r²SCAN+rVV10, with Bader's analysis of the density", "program": "our DFT code", "known_error": "In our tests on over 100 crystals, our DFT code's and VASP's mean charges of an element differed by 0.01 e in the median, and by about 0.3 e at most, in perchlorates, where our DFT code's match a calculation with all the electrons."}, "notes": ["A Bader charge is not an oxidation state: in a salt it's usually smaller, and in an alloy it also counts how the atoms share the space.", "Our own script averages the atoms' charges, and gives any maximum of the density on a bond between two like atoms of a non-metal or metalloid to those atoms.", "Electrons between the atoms, as in an electride, count as an atom's unless the density has a maximum there.", "The values leave out spin–orbit coupling."], "structure": {"cell": {"a": 6.893, "c": 5.322}, "sites": [["Pt", "1a", 0, 0, 0], ["Rh", "2c", "1/3", "2/3", 0], ["Te", "6k", 0.3383, 0, 0.2529]], "relaxed_in": "r²SCAN+rVV10", "starting_structure": "a calculated one from the Alexandria database"}, "values": {"mean_charges_e": {"Pt": -0.46, "Rh": -0.21, "Te": 0.15}, "mean_basin_volumes_Å3": {"Pt": 20.9, "Rh": 17.8, "Te": 27.1}}, "ground_state": {"method": "r²SCAN+rVV10", "program": "our DFT code", "energy_above_hull_meV_per_atom": 12, "magnetic_order": "none"}, "run_times": {"this_property": ["Our DFT code, r²SCAN+rVV10 single point with Bader charges (9 atoms, 441 k-points): 35 s on 4 vCPUs (AMD EPYC)."]}}